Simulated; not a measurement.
{"formula": "Ti3Nb2Zn3", "space_group": "Immm", "property": "magnetic ground state among collinear orders", "method": {"name": "r²SCAN", "program": "dft", "known_error": "On metals with no moment on V to Ni or in an f shell in our tests, it told rightly whether a magnet has a net moment or is an antiferromagnet in 4 of 7, gave moments to 7 of 18 that have no magnetic order, and made weak magnets' moments several times too large. Its competing phases and elements may have used any of our builds. Put on one zero, their energies agreed within 0.13 meV per atom in nine of ten, but about one magnetic run in fifty ended in another state."}, "notes": ["The moments are spins alone, and a site's is that within a sphere whose radius is about 0.4 of its atom's shortest bond.", "A label such as Ti1 counts that element's sites, in the structure's order.", "r²SCAN can give a metal moments that are too large, or that the real one lacks, and can choose the wrong order."], "caution": "Some of these results are doubtful; see the notes after them.", "values": {"magnetic_order": "antiferromagnetic", "kind_of_order_is_decided_in_this_method": false, "net_moment_μB_per_formula_unit": 0.0, "site_moments_μB": {"Ti1": [0.84, -0.84], "Ti2": [0.61, -0.61], "Nb": [0.04, -0.04]}, "list_of_orders": [{"order": "the ground state's order (spins opposed in none of the Ti1–Ti2 pairs at 2.80 Å, all of the Ti1–Ti1 pairs at 3.87 Å and half of the Ti2–Ti2 pairs at 5.23 Å)", "energy_meV_per_magnetic_atom": -1.7}, {"order": "parallel spins", "energy_meV_per_magnetic_atom": 0}, {"order": "spins opposed in none of the Ti1–Ti2 pairs at 2.80 Å, half of the Ti1–Ti1 pairs at 3.87 Å and 3/4 of the Ti2–Ti2 pairs at 5.23 Å", "energy_meV_per_magnetic_atom": 3.6}]}, "structure": {"cell": {"a": 4.004, "b": 3.872, "c": 16.687}, "sites": [["Ti", "2a", 0, 0, 0], ["Ti", "4j", 0.5, 0, 0.1175], ["Nb", "4i", 0, 0, 0.2465], ["Zn", "2c", 0.5, 0.5, 0], ["Zn", "4j", 0.5, 0, 0.3761]], "relaxed_in": "r²SCAN", "starting_structure": "a calculated one from the Alexandria database"}, "ground_state": {"method": "r²SCAN", "program": "dft", "energy_above_hull_meV_per_atom": 60}, "notes_on_the_results": {"notes": ["By their coarse meshes of k-points, the list's energies can be several meV off.", "The magnetic order is undecided, since the lowest states are too close to rank with confidence. One of them has a net moment of 2.3 μB per formula unit, and the values are for another. Spins are parallel out to 2.80 Å, and opposed in all of the Ti1–Ti1 pairs at 3.87 Å and in all of the Ti2–Ti2 pairs at 3.87 Å. The spins form alternating (011) layers, 3.8 Å apart.", "This is the lowest state found from 14 collinear starts. The list's distances and energies, per Ti, are from rougher runs with fewer k-points, on the structure relaxed from parallel spins. With the full k-points, and relaxed only where that promised a gain, this state lies 1.9 meV per Ti below parallel spins. Relaxing this order promised next to no gain, so its structure is the one to which the parallel start relaxed. The list leaves out further states, from +6.0 up."]}}